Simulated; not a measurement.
{"formula": "PrP3O9·3H2O", "space_group": "P-6", "property": "surface energy and band edges", "of": {"face": "(1 1 -2 2)", "terminations": ["H (out of PH2), with O at 0.68 Å, O at 0.96 Å, OH (out of O4H2) at 1.15 Å, O at 1.73 Å, P (out of PH) at 1.94 Å, PH (out of PH2) at 2.28 Å, O at 2.58 Å, Pr at 2.70 Å, O at 2.94 Å, O2H (out of O3H) at 3.05 Å and O at 3.22 Å beneath it as cut", "O (out of O3H), with H (out of PH2) at 0.82 Å, H (out of PH) at 1.10 Å, P at 1.45 Å, O at 1.61 Å, O3H (out of O4H2) at 1.91 Å, O3H at 2.24 Å, Pr at 2.59 Å, O at 2.71 Å, PH (out of PH2) at 3.03 Å and PH at 3.35 Å beneath it as cut"]}, "method": {"name": "r²SCAN on a slab", "program": "our DFT code"}, "notes": ["The cut isn't flat, but goes round some atoms.", "The slab's two sides differ, so its energy and stress are their means, and any pair of numbers is in the order of the terminations.", "The slab is bare and stoichiometric. A learned potential (PET-OMat) chose its cut and starting positions, from which r²SCAN relaxed it, with its middle held.", "The remaining notes are on the crystal's structure and ground state.", "Pr is calculated as trivalent, with its 4f electrons held in the core, so their moment and levels are left out. Its PAW file is pslibrary's, regenerated with an added f projector that was set by agreement with VASP.", "Pr's filled 4f level can really lie above the anions' bands, and narrow the gap greatly.", "The gap in r²SCAN is usually too narrow, unless a real 4f level lies inside it."], "caution": "Some of these results are doubtful; see the notes after them.", "structure": {"cell": {"a": 6.672, "c": 6.137}, "sites": [["Pr", "1a", 0, 0, 0], ["H", "6l", 0.0402, 0.4929, 0.1242], ["P", "3k", 0.386, 0.279, 0.5], ["O", "3j", 0.0325, 0.3999, 0], ["O", "3k", 0.476, 0.0974, 0.5], ["O", "6l", 0.2668, 0.2617, 0.2905]], "relaxed_in": "r²SCAN", "starting_structure": "a calculated one from the Materials Project", "slab": {"atoms": 110, "thickness_A": 11.3, "surface_cell": {"a": 9.07, "b": 11.56, "gamma": 90.0}}}, "values": {"mean_surface_energy_J_per_m2": null, "ionisation_energy_eV": null, "electron_affinity_eV": null}, "ground_state": {"method": "r²SCAN", "program": "our DFT code", "energy_above_hull_meV_per_atom": 30, "magnetic_order_without_4f_moments": "none"}, "notes_on_the_results": {"notes": ["More than 3.5 Å below the face, neighbouring atoms move 0.8 Å against each other as the slab relaxes, so it may no longer be a piece of this crystal. So its figures are unreliable, and none is given as a value.", "The cut breaks 5.7 Pr–O (2.51 Å) bonds per nm², besides 5.7 H···O (2.05 Å) hydrogen bonds, for the two new faces together."], "on_the_method": {"known_error": "None applies, since it gives no value."}}, "run_times": {"this_property": ["The learned potential PET-OMat, first guess at the structure, which DFT may not use (22 atoms): 18 s on 4 vCPUs (AMD EPYC).", "The learned potential PET-OMat, screening and relaxations of candidate slabs, 4 runs (at most 128 atoms): from 3.5 min (1 face) to 14 min (12 faces) on 16 vCPUs, summing to 26 min.", "Our DFT code, r²SCAN single point, 11 runs: from 8 s (22 atoms, 66 k-points) to 7.9 min (132 atoms, 36 k-points, cell with vacuum) on 16 vCPUs (AMD EPYC), summing to 21 min.", "Our DFT code, r²SCAN single point, 3 runs (22 atoms): from 10 s (54 k-points) to 24 s (60 k-points) on 4 vCPUs (AMD EPYC), summing to 54 s.", "Our DFT code, r²SCAN relaxation in a fixed cell, 2 runs (cell with vacuum): 71 s (110 atoms, 4 k-points, 9 steps) and 2.9 min (88 atoms, 6 k-points, 24 steps) on 16 vCPUs (AMD EPYC).", "Our DFT code, r²SCAN single point with band energies, 2 runs (22 atoms, bands at 1 k-point): 6 s (3×3×3 k-mesh) and 12 s (36 k-points) on 4 vCPUs (AMD EPYC).", "Our DFT code, HSE06 single point with band energies (22 atoms, 3×3×3 k-mesh, bands at 2 k-points): 38 s on 16 vCPUs (AMD EPYC).", "Together these used 14 vCPU-hours.", "These runs were for 4 cuts of its faces together."]}}